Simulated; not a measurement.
{"formula": "MoO2", "space_group": "P2_1/c", "property": "relaxed structure and ground state", "method": {"name": "revPBE", "program": "dft", "in_general": "The crystal is relaxed with density functional theory in a plane-wave PAW code, using revPBE, a GGA functional, with spin. DFT starts from a learned potential's guess (PET-MAD or PET-OMat) where that lies near the starting structure, and from the starting structure too where the guess goes far. A few collinear magnetic orders are tried wherever a moment survives, and the relaxation keeps the starting symmetry unless such an order lowers it. All this is at 0 K, for perfectly ordered crystals, without zero-point energy, spin–orbit coupling, a Hubbard U or long-range dispersion forces."}, "structure": {"cell": {"a": 5.608, "b": 4.918, "c": 5.696, "beta": 120.26}, "sites": [["Mo", "4e", 0.2302, 0.0072, 0.2146], ["O", "4e", 0.1104, 0.719, 0.3788], ["O", "4e", 0.3916, 0.199, 0.592]], "relaxed_in": "revPBE", "starting_structure": "a calculated one from the Materials Project", "before_relaxation": {"space_group": "P2_1/c", "cell": {"a": 5.541, "b": 4.869, "c": 5.641, "beta": 120.18}, "sites": [["Mo", "4e", 0.2299, 0.0078, 0.2132], ["O", "4e", 0.1118, 0.719, 0.3777], ["O", "4e", 0.3906, 0.1979, 0.5917]]}}, "values": {"volume_Å3_per_atom": 11.31, "density_g_per_cm3": 6.26, "formation_energy_eV_per_atom": -1.754, "band_gap_eV": 0.0, "magnetic_order": "none"}, "notes_on_the_results": {"notes": ["Relaxed MoO₂: space group P2_1/c, 12 atoms in the primitive cell, 11.31 Å³ per atom, 6.26 g/cm³", "Neighbours: Mo has 6 O at 1.99 to 2.09 Å and 1 Mo at 2.51 Å [MoO₆ octahedron, angles 83 to 103°]. O1 has 3 Mo (1 at 1.99, 1 at 2.00 and 1 at 2.01 Å). O2 has 3 Mo (1 at 2.01 and 2 at 2.09 Å).", "Formation energy: −1.754 eV per atom, from bcc Mo (space group Im-3m) and O₂ molecules.", "Magnetism: no moments. No lower state came from starting with parallel or opposed spins.", "Band gap (revPBE): none, so it is a metal. Its electrons could fill whole bands, but these overlap the next by at least 0.97 eV. The density of states at the Fermi level, averaged over about 0.1 eV, is 0.19 per eV per atom."]}, "run_times": {"this_calculation": ["revPBE single point, 9 runs (12 atoms): from 5 s (120 k-points, light settings) to 40 s (120 k-points, spin-polarised, light settings) on 4 vCPUs, summing to 1.9 min.", "revPBE single point, 3 runs: from 5 s (12 atoms, 672 k-points) to 6 s (24 atoms, 75 k-points, spin-polarised, light settings) on 16 vCPUs (AMD EPYC), summing to 17 s.", "revPBE relaxation (12 atoms, 288 k-points, 7 steps): 6 s on 16 vCPUs (AMD EPYC).", "revPBE single point with band energies (12 atoms, 320 k-points, bands at 462 k-points): 7 s on 16 vCPUs (AMD EPYC).", "Together these used 16 vCPU-minutes."]}}